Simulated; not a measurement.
{"formula": "GaP", "space_group": "P6_3mc", "property": "point defect", "of": {"defect": "interstitial P"}, "method": {"name": "HSE06 supercell at one k-point, with the atoms held where r²SCAN left them after a search in PBEsol, and corrected for its size", "program": "VASP 6.6.1, with our DFT code for the band gap and the permittivities, and pydefect 0.10.1 for the correction", "known_error": "This sort of defect wasn't checked systematically, but donors' levels deeper than 0.1 eV were 0.3 eV from measured ones on average, and anion vacancies' 0.5 eV."}, "notes": ["Charges from +3 to −3 were calculated, in a supercell of 48 atoms whose images lie 10.0 Å apart. There, at one mean-value k-point, away from Γ, VASP relaxed 27 defect structures with PBEsol, and then, with r²SCAN, the best at each charge that the defect held. A relaxation stops, often at its first step in the second functional, once it is predicted to gain under 4 meV more in the first or 8 meV in the second, and that gain is counted. One that runs out of steps may have up to 50 meV left. The size correction (after Kumagai and Oba) uses a static permittivity of 10.9 to 11.6 by axis.", "Each charge's spin was chosen in PBEsol, at a k-point that splits degenerate levels, so a higher one may be the true one. Only the nearest neighbours are listed, so longer bonds may be left out.", "The remaining notes are on the crystal's structure and ground state.", "The gap in r²SCAN is typically 20 to 30% too narrow, by our tests."], "structure": {"cell": {"a": 3.844, "c": 6.334}, "sites": [["Ga", "2b", "1/3", "2/3", 0], ["P", "2b", "1/3", "2/3", 0.3739]], "relaxed_in": "r²SCAN", "starting_structure": "a calculated one from the Open Quantum Materials Database"}, "values": {"host_band_gap_eV": 2.17, "stable_charges": [1, 0, -1], "transition_levels": [{"charges": "+1/0", "above_valence_band_eV": 0.81, "below_conduction_band_eV": 1.36}, {"charges": "0/-1", "above_valence_band_eV": 1.2, "below_conduction_band_eV": 0.97}]}, "ground_state": {"method": "r²SCAN", "program": "our DFT code", "energy_above_hull_meV_per_atom": 10, "magnetic_order": "none"}, "notes_on_the_results": {"notes": ["VASP then ran HSE06 on five of the defect's structures and on the perfect cell, with the atoms held. Those are the states that were stable in r²SCAN or might become so, and the hybrid hasn't tested any other charge. The valence-band top is the perfect cell's highest level, moved by r²SCAN's step from its k-point to the true top, and the gap of 2.2 eV is HSE06's by our DFT code.", "As the Fermi level rises through the gap, the defect's charge goes from +1 to 0, then −1. (+1/0) lies 0.81 eV above the valence-band top and 1.36 eV below the conduction-band bottom. (0/−1) lies 1.20 eV above the valence-band top and 0.97 eV below the conduction-band bottom.", "Counting from the valence-band top, the study from r²SCAN's energies, in the same gap, has (+1/0) at 0.70 eV; (0/−1) at 1.16 eV.", "At a charge of −1, it has 1 P at 2.13 Å and 2 Ga at 2.26 to 2.29 Å, and one P atom has moved 1.2 Å away from it. At a charge of 0, with one unpaired electron and 64% of the atoms' spin on two P, it has 1 P at 2.16 Å and 3 Ga at 2.28 to 2.54 Å, and one P atom has moved 1.2 Å away from it. At a charge of +1, it has 2 P at 2.20 Å and 1 Ga at 2.22 Å, and one Ga atom has moved 1.0 Å away from it.", "The remaining notes are on the crystal's structure and ground state.", "The crystal lies 10 meV per atom above another structure of this formula, a measured one (COD 9008846) in space group F-43m."]}, "run_times": {"this_property": ["Our DFT code, r²SCAN single point (4 atoms, 144 k-points): 5 s on 4 vCPUs (Intel Xeon Platinum 8375C).", "Our DFT code, HSE06 single point with band energies (4 atoms, 144 k-points, bands at 2 k-points): 13 s on 16 vCPUs (AMD EPYC).", "Our DFT code, r²SCAN single point with band energies (4 atoms, 320 k-points, bands at 4 k-points): 5 s on 4 vCPUs (AMD EPYC).", "Our DFT code, r²SCAN DFPT Γ-point phonons, permittivity and Born charges with their ground state (4 atoms, 245 k-points, 600-point k-mesh for the density and further k-points of its own for the field's response): 34 s on 4 vCPUs (AMD EPYC).", "pydefect, finite-size charge corrections, 35 runs: 2 to 3 s each on 4 vCPUs, summing to 81 s.", "Its runs, timed or not, include those on the perfect crystal, and the semilocal search for the defect's structures."]}}